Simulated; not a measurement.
{"kind": "a ferroelectric domain wall's energy and its barrier to moving", "material": "GaN", "phase": "wurtzite (P6₃mc), whose non-polar parent has flat hexagonal layers. That phase is assumed, and needn't be the stable one, nor switch in practice", "condition": "a bulk crystal strained across its polar axis, by −1% in both directions, with c relaxed, as in a film", "wall": "180° wall on (21-30), an IDB* with a kink every 2½ cells, whose step moves those kinks", "method": "Plane-wave PAW DFT at 0 K, with no applied field and no zero-point energy, in our DFT code, whose builds are named with the runs below. The main method is r²SCAN+rVV10, on whose forces the structures were relaxed. The periodic cell has 108 sites and two walls, and is 28 Å long. Its first two vectors are the single domain's, and its third was free, under that domain's own stress, so that the energies are enthalpies. The two domains were joined at a plane and relaxed, from 3 starts. The learned potential PET-MAD then relaxed 15 shaken or shifted copies of one wall, and found no other low form that passed our tests. The step is a climbing elastic band of 7 images, on which one wall moves by 1.03 Å to its next like place, everywhere at once. PET-MAD relaxed 4 starting paths, and DFT 1 of them, with steps that the potential proposed. All that was done again in r²SCAN and PBEsol, each from its own relaxed crystal. The values in LDA and HSE06 are single points on the main method's structures, stretched to each one's own lattice, which tend to agree better than separate relaxations would. Our DFT code's energies are on a 4×3×1 k-mesh through Γ, where the relaxations had it shifted, at a cutoff of 540 eV (510 in HSE06). Its search for lower electronic states was on for each of those points, which were closed shells, without spin. A real wall moves far more easily, by small nuclei and with the help of heat.", "numerical_checks": "In a few early wurtzites and PbTiO₃, VASP's wall energies and barriers on the same structures lay within 3% of these. In 19 walls a search three times as wide changed no energy by over 0.1%, and lowered no barrier by over 3.4 mJ/m² (7%). In short cells of 17 wurtzites and PbTiO₃ the RPA's wall energies lay 3 to 14% over r²SCAN's, and its barriers within 9%. In AgI, CuI and CuBr its energies were 25 to 290% higher, and its barriers up to 41%. In nine fluorites its energies lay within 3%, but for the Pbca wall's, which were about 10 mJ/m² (35 to 71%) lower, and its barriers were up to 54% higher. In longer cells GaN's values moved by under 1%, and the energy and barrier of PbTiO₃'s 90° wall by 1.5 and 11%.", "series": ["The 180° wall on (21-30), an IDB* with a kink every 2½ cells, whose step moves those kinks, in bulk GaN that is strained across its polar axis, changing the biaxial strain"], "lab_check": "No measured barrier or binding energy was found, nor any directly measured wall energy, so those are unchecked. The main method met five of six marks on walls' structure and gap, which were set beforehand. At GaN's (10-10) wall one domain's Ga layers lie 7.5 pm along c from the other's N layers, against a measured 8 ± 1 (7% less), and the wall expands by 4.7 pm, against 0 ± 4, which is the miss (1.7% of the planes' spacing; Labat et al., doi:10.1021/acsnano.5b03857). That plane is lower than (11-20), as is seen. The gap there is unchanged within 0.4%, where luminescence suggests a fall of 0.55% (arXiv:1607.04036). That met its mark only barely, so small changes of a gap shouldn't be trusted. In GaN with 31% Sc, the steps between facing columns are 2% larger for the metals, and 15% smaller for N, than those imaged in a film that its authors modelled at that share (arXiv:2312.08645).", "wall_energy_mJ_per_m2": {"r²SCAN+rVV10": 414.0, "r²SCAN": 389.0, "PBEsol": 386.2, "LDA": 421.9, "HSE06": 375.7}, "barrier_to_one_step_mJ_per_m2": {"r²SCAN+rVV10": 227.1, "r²SCAN": 224.8, "PBEsol": 217.7, "LDA": 232.1, "HSE06": 225.6}, "agreement": "The methods agree on the sign of the wall's energy, and span 11% of the largest value. The methods agree on the sign of the barrier, and span 6% of the largest value.", "frame": "The wall lies in the xy plane, with the domain A above it and B below, and a step moves it upwards, so that B grows. From the non-polar parent, A's cations are shifted against its anions towards +x, and B's towards −x, and at a 90° wall both towards +z as well. A row is a line of atoms along x.", "in_r²SCAN+rVV10": {"single_domain": {"lattice_Å": {"a": 3.145, "c": 5.2}, "tensile_stress_GPa": {"a": -4.7, "c": 0.0}, "change_of_polarisation_as_the_wall_passes_by_Berry_phases_µC_per_cm2": 276.6}, "expansion_across_the_wall_pm": 5, "offset_of_A's_cation_lattice_from_B's_along_x_and_y_pm": [73, 0], "rows_across_the_wall": {"columns": "element, height above the wall (Å), shift along x (Å) from the middle of its three anions in the basal plane and the two along c", "rows": ["Ga -6.5 -0.654", "Ga -5.8 -0.655", "Ga -5.5 -0.654", "Ga -4.8 -0.653", "Ga -4.5 -0.658", "Ga -3.8 -0.656", "Ga -3.4 -0.659", "Ga -2.7 -0.657", "Ga -2.4 -0.660", "Ga -1.7 -0.657", "Ga -1.4 -0.519", "Ga -0.7 -0.518", "Ga -0.3 -0.520", "Ga 0.3 0.520", "Ga 0.7 0.518", "Ga 1.4 0.519", "Ga 1.7 0.657", "Ga 2.4 0.660", "Ga 2.7 0.657", "Ga 3.4 0.659", "Ga 3.8 0.656", "Ga 4.5 0.658", "Ga 4.8 0.653", "Ga 5.5 0.655", "Ga 5.8 0.654", "Ga 6.5 0.654", "Ga 6.9 0.655"]}, "bonds_and_charges": {"about": "An ion's neighbours are the counter-ions within 1.27 times the mean of its three shortest bonds.", "in_a_domain": {"Ga": {"ions_by_number_of_neighbours": {"4": 2}, "shortest_mean_longest_bond_Å": [1.93, 1.934, 1.946], "least_and_most_Bader_charge": [1.67, 1.67]}, "N": {"least_and_most_Bader_charge": [-1.67, -1.67]}}, "within_2.9_Å_of_the_wall": {"Ga": {"ions_by_number_of_neighbours": {"4": 12}, "shortest_mean_longest_bond_Å": [1.892, 1.927, 1.976], "least_and_most_Bader_charge": [1.67, 1.69]}, "N": {"least_and_most_Bader_charge": [-1.69, -1.67]}}, "the_same_at_the_top_of_the_step": {"Ga": {"ions_by_number_of_neighbours": {"3": 1, "4": 10}, "shortest_mean_longest_bond_Å": [1.871, 1.924, 2.042], "least_and_most_Bader_charge": [1.65, 1.7]}, "N": {"least_and_most_Bader_charge": [-1.71, -1.67]}}}, "step": {"wall's_area_in_the_cell_Å2": 43.3, "images'_energies_meV": [0, 228, 525, 613, 528, 613, 529, 230, 0], "share_of_the_step's_dipole_by_formal_charges": [0.0, 0.12, 0.24, 0.34, 0.5, 0.66, 0.76, 0.88, 1.0], "furthest_move": "Ga, by 0.70 Å", "order": "The cell's 2 moving rows go one after another.", "field_that_would_tilt_every_image_below_the_start_to_first_order_MV_per_cm": 28.0}}, "in_r²SCAN": {"lattice_Å": {"a": 3.152, "c": 5.209}, "tensile_stress_GPa": {"a": -4.7, "c": 0.0}, "change_of_polarisation_as_the_wall_passes_by_Berry_phases_µC_per_cm2": 275.1}, "in_PBEsol": {"lattice_Å": {"a": 3.151, "c": 5.211}, "tensile_stress_GPa": {"a": -4.4, "c": 0.0}, "change_of_polarisation_as_the_wall_passes_by_Berry_phases_µC_per_cm2": 275.6}, "band_edges": {"about": "On the k-mesh, with the potentials lined up in the middles of the domains.", "r²SCAN+rVV10": {"gap_of_a_single_domain_eV": 2.412, "gap_of_the_cell_with_walls_eV": 2.473, "shifts_of_its_valence_and_conduction_edges_eV": [-0.02, 0.04]}, "HSE06": {"gap_of_a_single_domain_eV": 3.275, "gap_of_the_cell_with_walls_eV": 3.341, "shifts_of_its_valence_and_conduction_edges_eV": [-0.02, 0.04]}}, "structure_in_r²SCAN+rVV10": {"about": "The atoms within 5.5 Å of the plane where the domains were joined, in Å.", "cell": [[5.2, 0.0, 0.0], [0.0, 8.321, 0.0], [0.0, 2.967, 27.903]], "atoms": ["Ga -0.444 0.000 -4.826", "N 2.808 0.000 -4.827", "Ga 2.152 1.784 -4.492", "N 0.208 1.785 -4.488", "Ga -0.447 5.351 -3.802", "N 2.808 5.347 -3.801", "Ga 2.151 7.128 -3.461", "N 0.208 7.131 -3.454", "Ga -0.447 2.378 -2.767", "N 2.814 2.384 -2.776", "Ga 2.151 4.158 -2.425", "N 0.213 4.156 -2.431", "Ga -0.448 7.734 -1.730", "N 2.818 7.725 -1.742", "Ga 2.174 1.176 -1.440", "N 0.198 1.180 -1.430", "Ga -0.426 4.789 -0.739", "N 2.802 4.771 -0.737", "Ga 2.174 6.523 -0.395", "N 0.204 6.539 -0.388", "Ga 0.265 1.798 0.397", "N 2.236 1.781 0.391", "Ga 2.865 3.532 0.740", "N -0.363 3.550 0.739", "Ga 0.266 7.145 1.443", "N 2.241 7.140 1.432", "Ga 2.887 0.587 1.733", "N -0.379 0.596 1.744", "Ga 0.289 4.163 2.427", "N 2.226 4.165 2.433", "Ga 2.886 5.942 2.770", "N -0.375 5.937 2.779", "Ga 0.288 1.193 3.463", "N 2.232 1.190 3.456", "Ga 2.886 2.970 3.803", "N -0.369 2.974 3.802", "Ga 0.287 6.537 4.494", "N 2.231 6.536 4.490", "Ga 2.884 8.320 4.828", "N -0.369 8.320 4.830"]}, "run_times": ["r²SCAN+rVV10 relaxation of the unit cell in our DFT code, with starts or steps proposed by the learned potential PET-MAD, and its Berry phases, 2 runs (4 atoms): 25 to 26 s each on 8 vCPUs (AMD EPYC).", "r²SCAN+rVV10 relaxations and elastic bands of a clean wall in our DFT code, with starts or steps proposed by the learned potential PET-MAD (108 atoms): 1,256 s on 8 vCPUs (AMD EPYC).", "r²SCAN+rVV10 single points in our DFT code, with a search for lower electronic states (108 atoms): 170 s on 8 vCPUs (AMD EPYC).", "LDA relaxation of the unit cell in our DFT code, with starts or steps proposed by the learned potential PET-MAD, and its Berry phases, 2 runs (4 atoms): 28 to 38 s each on 8 vCPUs (AMD EPYC).", "LDA single points in our DFT code, with a search for lower electronic states (108 atoms): 113 s on 8 vCPUs (AMD EPYC).", "HSE06 relaxation of the unit cell in our DFT code, with starts or steps proposed by the learned potential PET-MAD, 2 runs (4 atoms): 26 to 28 s each on 8 vCPUs (AMD EPYC).", "HSE06 single points in our DFT code, with a search for lower electronic states (108 atoms): 61 s on one H200.", "r²SCAN relaxation of the unit cell in our DFT code, with starts or steps proposed by the learned potential PET-MAD, and its Berry phases, 2 runs (4 atoms): 25 to 42 s each on 8 vCPUs (AMD EPYC).", "r²SCAN relaxations and elastic bands of a clean wall in our DFT code, with starts or steps proposed by the learned potential PET-MAD (108 atoms): 1,212 s on 8 vCPUs (AMD EPYC).", "r²SCAN single points in our DFT code, with a search for lower electronic states (108 atoms): 146 s on 8 vCPUs (AMD EPYC).", "PBEsol relaxation of the unit cell in our DFT code, with starts or steps proposed by the learned potential PET-MAD, and its Berry phases, 2 runs (4 atoms): 22 to 41 s each on 8 vCPUs (AMD EPYC).", "PBEsol relaxations and elastic bands of a clean wall in our DFT code, with starts or steps proposed by the learned potential PET-MAD (108 atoms): 1,226 s on 8 vCPUs (AMD EPYC).", "PBEsol single points in our DFT code, with a search for lower electronic states (108 atoms): 130 s on 8 vCPUs (AMD EPYC)."]}